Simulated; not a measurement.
{"formula": "NiRhPd", "space_group": "I4mm", "property": "Bader charges", "method": {"name": "r²SCAN, with Bader's analysis of the density", "program": "our DFT code", "known_error": "In our tests on over 100 crystals, our DFT code's and VASP's mean charges of an element differed by 0.01 e in the median, and by about 0.3 e at most, in perchlorates, where our DFT code's match a calculation with all the electrons."}, "notes": ["A Bader charge is not an oxidation state: in a salt it's usually smaller, and in an alloy it also counts how the atoms share the space.", "Our own script averages the atoms' charges, and gives any maximum of the density on a bond between two like atoms of a non-metal or metalloid to those atoms.", "Electrons between the atoms, as in an electride, count as an atom's unless the density has a maximum there.", "The remaining notes are on the crystal's structure and ground state.", "r²SCAN can give a metal moments that are too large, or that the real one lacks, and can choose the wrong order."], "caution": "The crystal's structure or ground state is in some doubt; see the notes after the results.", "structure": {"cell": {"a": 2.685, "c": 11.058}, "sites": [["Ni", "2a", 0, 0, 0], ["Rh", "2a", 0, 0, 0.3479], ["Pd", "2a", 0, 0, 0.6645]], "relaxed_in": "r²SCAN", "starting_structure": "a calculated one from the Alexandria database"}, "values": {"mean_charges_e": {"Ni": 0.26, "Rh": -0.08, "Pd": -0.18}, "mean_basin_volumes_Å3": {"Ni": 10.5, "Rh": 14.5, "Pd": 14.8}}, "ground_state": {"method": "r²SCAN", "program": "our DFT code", "energy_above_hull_meV_per_atom": 38, "magnetic_order": "ferromagnetic"}, "notes_on_the_results": {"notes": ["The remaining notes are on the crystal's structure and ground state.", "The ground state leaves out spin–orbit coupling, which is strong on Rh, and can change or remove the moments, and with them the order and any gap."]}, "run_times": {"this_property": ["Our DFT code, r²SCAN single point with Bader charges (3 atoms, 5,400 k-points, spin-polarised): 1.8 min on 4 vCPUs (AMD EPYC)."]}}